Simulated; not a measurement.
{"formula": "Hf3N4", "space_group": "I-43d", "property": "band gap under pressure", "method": {"name": "r²SCAN, from cells of slightly less and more volume with the shape and atoms relaxed, at 0 K", "program": "dft", "known_error": "In our tests of r²SCAN on nine mostly stiff crystals without moments, the gap's dE/d ln V was on average 1.0 eV from the measured one and its dE/dP 7 meV per GPa, though a soft crystal's error per GPa can be many times that."}, "notes": ["The slopes leave out spin–orbit coupling, which can change them.", "The remaining notes are on the crystal's structure and ground state.", "The measured crystal that matches it was made under high pressure, and may be only metastable at normal pressure.", "A real form can lie above another if it is made at high pressure or temperature. DFT can also misrank two forms, as r²SCAN puts rutile above anatase, and hcp Co above bcc.", "The gap in r²SCAN is typically 20 to 30% too narrow, by our tests.", "With spin–orbit coupling a gap in r²SCAN is usually too narrow, so it needn't be nearer the real one than the gap without."], "caution": "Some of these results are doubtful; see the notes after them.", "structure": {"cell": {"a": 6.707}, "sites": [["Hf", "12a", 0.375, 0, 0.25], ["N", "16c", 0.065, 0.065, 0.065]], "relaxed_in": "r²SCAN", "starting_structure": "a measured one from the Crystallography Open Database"}, "values": {"gap_slope_with_pressure_meV_per_GPa": null, "gap_slope_with_log_volume_eV": null, "least_direct_gap_slope_with_log_volume_eV": null, "hydrostatic_bulk_modulus_GPa": 216}, "measured": ["The measured bulk modulus is 227 GPa, by x-ray diffraction under pressure, on a polycrystal (Dzivenko, thesis, 2009).", "Crystals usually soften as they warm, so a modulus that is measured at room temperature tends to lie below the true one at 0 K.", "Measured: bulk modulus 227 GPa (powder, compression measurements).", "Measured: bulk modulus 227 GPa (cubic (c-Hf3N4))."], "ground_state": {"method": "r²SCAN", "program": "dft", "energy_above_hull_meV_per_atom": 87, "band_gap_eV": 1.36, "band_gap_with_spin_orbit_eV": 1.25, "magnetic_order": "none"}, "notes_on_the_results": {"notes": ["With 2% less and more volume (steps of 0.02 in ln V), and the shape and atoms relaxed, the pressure changes by +4.70 and −3.95 GPa, which is a bulk modulus of 216 GPa.", "The r²SCAN gap changes by +7 meV when squeezed and by +19 meV when stretched. Those make no single slope. The squeezed side alone gives a dE/d ln V of −0.35 eV and the stretched side 0.95, and neither counts as a result.", "The least direct gap changes by +7 meV when squeezed and by +19 meV when stretched. Those make no single slope. The squeezed side alone gives a dE/d ln V of −0.35 eV and the stretched side 0.95, and neither counts as a result.", "The remaining notes are on the crystal's structure and ground state.", "The crystal lies 87 meV per atom above another structure of this formula, one from OQMD in space group C2/m."]}, "run_times": {"this_property": ["r²SCAN relaxation in a fixed cell, 3 runs (14 atoms, 7×7×7 k-mesh, 3 steps): 17 to 28 s each on 16 vCPUs, summing to 72 s.", "r²SCAN single point with band energies, 3 runs (14 atoms, 4×4×4 k-mesh, bands at 22 k-points): 11 s each on 4 vCPUs (AMD EPYC), summing to 33 s.", "Together these used 21 vCPU-minutes."]}}